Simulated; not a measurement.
{"formula": "HfZr2Ni4Bi4", "space_group": "I-42m", "property": "electric field gradients and quadrupole couplings", "method": {"name": "r²SCAN", "program": "our DFT code", "known_error": "In our tests on 74 crystals, 83 quadrupole couplings of various elements lay typically 10% from the measured ones, and within 25% four times in five, though small ones can be far off."}, "notes": ["The gradients are for atoms at rest. Vzz is the tensor's principal value of largest size. A coupling is the size of eQVzz/h, for the isotope's tabulated quadrupole moment Q (Stone, IAEA, INDC(NDS)-0833, 2021, and for Bi arXiv:2503.19488). A site's number counts its element's sites in the structure's order. The gradients are calculated with harder PAW data than usual, which can change the gradients at elements other than Bi by about a tenth.", "Spin–orbit coupling is left out, which can move the gradients at and beside Hf and Bi. In our tests it moved some heavy elements' by next to nothing, and Bi's in Bi₂Se₃ by over half.", "The gradient at Ni is less sure than the known error says. In our repeats of gradients over 0.3 × 10²¹ V/m² that passed our other checks, our DFT code's and VASP's sizes differed by over a quarter at 17 of 48 sites of Ni and 12 of 44 of Ir, against 4% of all others.", "The remaining notes are on the crystal's structure and ground state.", "Without spin–orbit coupling, the gap in r²SCAN of a compound of Pb, Bi or Po can be far wider than the real one, as it is in PbTe and Bi₂Te₃."], "caution": "Some of these results are doubtful; see the notes after them.", "values": {"sites": {"Hf": {"Vzz_1e21_V_per_m2": -3.68, "asymmetry": 0.0, "isotope": "177Hf", "quadrupole_coupling_size_MHz": 300, "highest_NQR_line_MHz": 64.3}, "Zr": {"Vzz_1e21_V_per_m2": -0.82, "asymmetry": 0.0, "isotope": "91Zr", "quadrupole_coupling_size_MHz": 3.5, "highest_NQR_line_MHz": 1.05}, "Ni": {"Vzz_1e21_V_per_m2": -3.12, "asymmetry": 0.17, "isotope": "61Ni", "quadrupole_coupling_size_MHz": 12.2, "highest_NQR_line_MHz": 6.15}, "Bi1": {"Vzz_1e21_V_per_m2": 18.9, "asymmetry": 0.66, "Vzz_axis": "at right angles to c", "isotope": "209Bi", "quadrupole_coupling_size_MHz": 193, "highest_NQR_line_MHz": 31.0}, "Bi2": {"Vzz_1e21_V_per_m2": -23.5, "asymmetry": 0.82, "Vzz_axis": "at right angles to c", "isotope": "209Bi", "quadrupole_coupling_size_MHz": 240, "highest_NQR_line_MHz": 37.7}}}, "structure": {"cell": {"a": 6.195, "c": 12.219}, "sites": [["Hf", "2a", 0, 0, 0], ["Zr", "4d", 0, 0.5, 0.25], ["Ni", "8i", 0.2337, 0.2337, 0.1295], ["Bi", "4c", 0, 0.5, 0], ["Bi", "4e", 0, 0, 0.268]], "relaxed_in": "r²SCAN", "starting_structure": "a calculated one from the Open Quantum Materials Database"}, "ground_state": {"method": "r²SCAN", "program": "our DFT code", "energy_above_hull_meV_per_atom": 0, "magnetic_order": "none"}, "notes_on_the_results": {"notes": ["By Löwdin's projections, Bi1's p orbital along the axis of Vzz holds 1.23 electrons, and the two across it 1.26 each on average; Bi2's p orbital along the axis of Vzz holds 1.29 electrons, and the two across it 1.20 each on average. These counts move charge from anions to cations, so they compare only between sites with like neighbours, and to about 0.03 electron. In our tests an imbalance of under 0.2 electron followed the gradient poorly.", "Where the asymmetry is near 1, Vzz's sign and axis say little."]}, "run_times": {"this_property": ["Our DFT code, r²SCAN single point with electric field gradients (11 atoms, 200 k-points, 800 eV cutoff): 87 s on 4 vCPUs (AMD EPYC).", "Our DFT code, r²SCAN single point (11 atoms, 200 k-points): 37 s on 4 vCPUs (AMD EPYC).", "Together these used 8.3 vCPU-minutes."]}}